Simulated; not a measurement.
{"formula": "PaSbTe", "space_group": "P4/nmm", "property": "band gap", "method": {"name": "HSE06, without phonons or spin–orbit coupling", "program": "dft", "known_error": "In our tests HSE06 left no gap in two magnets that are measured to have one of about 1 eV or more."}, "notes": ["The calculation keeps the crystal's symmetry, so it could miss a gap that needs orbitals or charges to order, or atoms to pair.", "The remaining notes are on the crystal's structure and ground state.", "Few compounds of Pa have been made, so a missing competing phase is likelier than usual.", "A partly filled 5f shell has several states in r²SCAN, and a calculation can end in one that is up to 0.1 eV per atom above the lowest, with another gap and another ranking of the magnetic orders. In our tests, r²SCAN's volumes for metals with moments on uranium, plutonium or americium ran from 6% too small to 15% too large.", "The ground state's moments on protactinium are the spins alone, without the orbital moments that spin–orbit coupling brings. The real moments on protactinium, and their order, may be quite different, and in many such metals they vanish.", "DFT can miss strong correlation in the 5f bands of protactinium, so the real states at the Fermi level may be quite different.", "r²SCAN+rVV10 can give a metal moments that are too large, or that the real one lacks, and can choose the wrong order."], "caution": "Some of these results are doubtful; see the notes after them.", "structure": {"origin_choice": 2, "cell": {"a": 4.346, "c": 9.059}, "sites": [["Pa", "2c", 0.25, 0.25, 0.2656], ["Sb", "2a", 0.75, 0.25, 0], ["Te", "2c", 0.25, 0.25, 0.6297]], "relaxed_in": "r²SCAN+rVV10", "starting_structure": "a guess, made by putting other elements into another crystal's structure, and relaxing or resizing it with learned potentials"}, "values": {"band_gap_eV": 0.0}, "ground_state": {"method": "r²SCAN+rVV10", "program": "dft", "energy_above_hull_meV_per_atom": 0, "band_gap_eV": 0.0, "band_gap_with_spin_orbit_eV": 0.0, "magnetic_order": "antiferromagnetic"}, "notes_on_the_results": {"notes": ["HSE06's state is the lower of two that were found with the d or f orbitals filled differently, by 7 meV per atom.", "The remaining notes are on the crystal's structure and ground state.", "In its magnetic order, a distortion strains the crystal by up to 2.3%, which is averaged out in the structure that is given."]}, "run_times": {"this_property": ["HSE06 single point with band energies (12 atoms, 48 k-points, bands at 8 k-points, spin-polarised): 21 min on 16 vCPUs (Intel Xeon).", "HSE06 single point with band energies (12 atoms, 48 k-points, bands at 8 k-points, spin-polarised): 15 min on 32 vCPUs (Intel Xeon).", "PBEsol+U single point, 4 runs (12 atoms, 8 k-points, spin-polarised): 20 s to 3.3 min each on 4 vCPUs (Intel Xeon), summing to 5.1 min.", "PBEsol+U search for the lowest filling of the orbitals (12 atoms, 8 k-points, spin-polarised, light settings): 2.6 min on 4 vCPUs (Intel Xeon).", "Together these used 14 vCPU-hours."]}}